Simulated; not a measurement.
{"pair": "Y–Y", "atomic_numbers": [39, 39], "series": ["Short-range repulsion between Y and another atom", "Short-range repulsion between two atoms of one element"], "about": "The energy of two neutral atoms as they're pushed together, over that of the separate atoms in the same method. It sets how an ion scatters and slows in plasma etching, sputtering and implantation. Each value is that of the lowest electronic state found with the nuclei at rest. A real collision can be too fast to stay in that state, and can eject electrons, and in a solid the neighbours change the last few eV.", "method": "All-electron calculations in PySCF, spin-unrestricted, with scalar relativity (spin-free X2C), Gaussian nuclei, density fitting and no spin–orbit coupling. The basis is Dyall's uncontracted all-electron triple-zeta one, to which we added even-tempered diffuse functions, and d and f functions in its gaps. It has no counterpoise correction. Of the functionals, r²SCAN is the main one, and only ωB97M-V has a term for dispersion.", "search": "At each distance r²SCAN searched the spins and the numbers of filled σ, π, δ and φ orbitals, in the like double-zeta basis, with real orbitals and the symmetry C2v. It moved one electron at a time, tried the neighbouring distances' configurations and orbitals, and tried opposite spins on the two atoms. The other methods ranked up to twelve of its configurations within 2 eV of its lowest, in that basis. Its own lowest few and each of theirs were then run in the triple-zeta basis, where each method gives its lowest. They all start from r²SCAN's orbitals, so they can miss a state that it puts higher or lacks, as where Hartree–Fock would part the two spins further, or slide into another of the same symmetry. No solution's stability was tested, so one may be a saddle point, and too high. For each free atom, up to eight within 2 eV were run in every method. A d-block atom was also run from every high-spin filling of its s and d orbitals, and of their hybrids. Under about 100 eV, Hartree–Fock then made a like search of its own for the pair, and gives the lower of its two results. MP2 and CCSD(T) weren't run on that search's states.", "correlated_methods": "CCSD(T) is unrestricted MP2 in the triple-zeta basis, plus the difference between CCSD(T) and MP2 in the double-zeta one, without its highest empty orbitals. For the pair it's the lowest over the configurations that are lowest in r²SCAN, ωB97M-V or MP2. A run with an amplitude over 0.6 has broken down, and isn't counted, for the pair or for an atom. CCSD(T) also needs the same Hartree–Fock determinant in both bases. So under 100 eV it isn't given where a jump in the difference between their MP2 correlation energies suggests otherwise, as at about 0.2% of points. MP2 and CCSD(T) correlate the outer 22 of the 78 electrons, and are given only at distances where a gap still lies between those and the rest. In MP2 tests of four heavy pairs that freeze shallow shells, that raised the repulsion by up to 4% at 20 to 110 eV, and by up to 16% at a few eV.", "formulas": "ZBL, Kr–C and Molière aren't calculations of this pair. They're the general screened Coulomb formulas that simulators of sputtering and implantation use, with the last two on Firsov's screening length, as in SDTrimSP's manual (Mutzke et al., report IPP 2019-02).", "numerical_checks": "A sample of 89 pairs was searched again, about twice as widely. Atoms with open d shells are the hardest to search, and there is one such atom in 39 of those pairs, and two in 14. Of the sample's 1845 distances, the second search was over 0.05 eV lower at 5 (at worst by 0.08 eV, for Mg–La at 2.2 Å, or 4% of its energy of 2.11 eV), and the first at 4 (at worst by 0.12 eV, for Br–Zr at 2 Å, or 7.1% of its energy of -1.67 eV). At 24 test geometries of 12 pairs, a much finer grid, exact integrals on the same density, and dropping fewer nearly dependent functions each moved r²SCAN's repulsion by at most 0.004 eV, and at most 0.7%.", "lab_check": "This sort of pair hasn't been checked against measurements, which we have only for pairs of noble gases. Pairs of noble gases missed our check against 26 curves of 14 pairs, which were fitted to the scattering of fast beams between 1954 and 1974, and mostly come from one review (Leonas, Sov. Phys. Usp. 15, 266 (1973)). At the middles of those curves, from 0.4 to 78 eV, r²SCAN's closest approach is off by a mean 5.4% (the mark was 5%, the signed mean is +3.7% and the worst 13%), CCSD(T)'s by 5.4% and the ZBL formula's by 9.7%. In its changes between pairs, of a mean 0.61 Å, r²SCAN is off by 21% (the mark was a third), with the right sign in 219 of the 222 over 0.1 Å.", "free_atoms_in_r²SCAN": {"Y": {"spin": 1, "highest_filled_level_eV": -3.2}}, "energies_eV": [{"distance_Å": 0.3, "r²SCAN": 9493.6, "LDA": 9469.1, "PBE0": 9487.9, "ωB97M-V": 9494.3, "Hartree–Fock": 9509.5, "MP2": 9502.3, "CCSD(T)": 9504.3, "ZBL": 9559.5, "Kr–C": 9231.6, "Molière": 9726.4}, {"distance_Å": 0.35, "r²SCAN": 6334.1, "LDA": 6314.9, "PBE0": 6329.7, "ωB97M-V": 6335.0, "Hartree–Fock": 6345.7, "ZBL": 6421.3, "Kr–C": 6205.8, "Molière": 6830.1}, {"distance_Å": 0.4, "r²SCAN": 4448.8, "LDA": 4433.0, "PBE0": 4445.5, "ωB97M-V": 4449.8, "Hartree–Fock": 4459.3, "ZBL": 4463.2, "Kr–C": 4306.1, "Molière": 4948.1}, {"distance_Å": 0.45, "r²SCAN": 3247.5, "LDA": 3234.0, "PBE0": 3246.2, "ωB97M-V": 3249.5, "Hartree–Fock": 3264.1, "ZBL": 3188.4, "Kr–C": 3065.3, "Molière": 3665.4}, {"distance_Å": 0.5, "r²SCAN": 2323.7, "LDA": 2313.7, "PBE0": 2322.2, "ωB97M-V": 2324.9, "Hartree–Fock": 2332.0, "MP2": 2326.8, "CCSD(T)": 2328.5, "ZBL": 2329.1, "Kr–C": 2228.7, "Molière": 2760.0}, {"distance_Å": 0.6, "r²SCAN": 1264.9, "LDA": 1257.6, "PBE0": 1264.3, "ωB97M-V": 1266.3, "Hartree–Fock": 1271.9, "MP2": 1266.5, "CCSD(T)": 1268.2, "ZBL": 1309.4, "Kr–C": 1239.9, "Molière": 1620.1}, {"distance_Å": 0.7, "r²SCAN": 755.5, "LDA": 749.8, "PBE0": 755.3, "ωB97M-V": 757.0, "Hartree–Fock": 762.5, "MP2": 757.4, "CCSD(T)": 759.0, "ZBL": 775.8, "Kr–C": 727.1, "Molière": 981.8}, {"distance_Å": 0.8, "r²SCAN": 479.2, "LDA": 474.3, "PBE0": 479.1, "ωB97M-V": 480.6, "Hartree–Fock": 486.1, "MP2": 481.3, "CCSD(T)": 482.9, "ZBL": 477.9, "Kr–C": 443.3, "Molière": 608.1}, {"distance_Å": 0.9, "r²SCAN": 311.3, "LDA": 306.9, "PBE0": 311.3, "ωB97M-V": 312.7, "Hartree–Fock": 318.4, "MP2": 313.1, "CCSD(T)": 314.9, "ZBL": 303.5, "Kr–C": 278.2, "Molière": 382.8}, {"distance_Å": 1.0, "r²SCAN": 204.4, "LDA": 200.5, "PBE0": 204.3, "ωB97M-V": 205.9, "Hartree–Fock": 211.9, "MP2": 205.5, "CCSD(T)": 207.5, "ZBL": 197.6, "Kr–C": 178.4, "Molière": 244.1}, {"distance_Å": 1.1, "r²SCAN": 135.9, "LDA": 132.3, "PBE0": 135.9, "ωB97M-V": 137.3, "Hartree–Fock": 143.0, "MP2": 136.6, "CCSD(T)": 138.5, "ZBL": 131.5, "Kr–C": 116.3, "Molière": 157.2}, {"distance_Å": 1.2, "r²SCAN": 90.42, "LDA": 87.67, "PBE0": 90.31, "ωB97M-V": 91.66, "Hartree–Fock": 96.15, "MP2": 91.24, "CCSD(T)": 92.75, "ZBL": 89.2, "Kr–C": 76.77, "Molière": 102.1}, {"distance_Å": 1.3, "r²SCAN": 59.97, "LDA": 57.61, "PBE0": 59.9, "ωB97M-V": 61.18, "Hartree–Fock": 65.25, "MP2": 60.63, "CCSD(T)": 62.1, "ZBL": 61.58, "Kr–C": 51.19, "Molière": 66.75}, {"distance_Å": 1.4, "r²SCAN": 39.9, "LDA": 37.83, "PBE0": 39.87, "ωB97M-V": 41.1, "Hartree–Fock": 44.83, "MP2": 40.43, "CCSD(T)": 41.86, "ZBL": 43.19, "Kr–C": 34.4, "Molière": 43.91}, {"distance_Å": 1.5, "r²SCAN": 26.45, "LDA": 24.61, "PBE0": 26.45, "ωB97M-V": 27.62, "Hartree–Fock": 31.05, "MP2": 26.88, "CCSD(T)": 28.24, "ZBL": 30.74, "Kr–C": 23.27, "Molière": 29.03}, {"distance_Å": 1.6, "r²SCAN": 17.35, "LDA": 15.7, "PBE0": 17.38, "ωB97M-V": 18.49, "Hartree–Fock": 21.62, "MP2": 17.73, "CCSD(T)": 18.98, "ZBL": 22.18, "Kr–C": 15.82, "Molière": 19.28}, {"distance_Å": 1.8, "r²SCAN": 7.073, "LDA": 5.415, "PBE0": 7.019, "ωB97M-V": 7.697, "Hartree–Fock": 10.54, "MP2": 7.149, "CCSD(T)": 8.144, "ZBL": 11.96, "Kr–C": 7.41, "Molière": 8.602}, {"distance_Å": 2.0, "r²SCAN": 2.248, "LDA": 0.721, "PBE0": 2.086, "ωB97M-V": 2.676, "Hartree–Fock": 5.19, "MP2": 2.108, "CCSD(T)": 2.881, "ZBL": 6.703, "Kr–C": 3.518, "Molière": 3.885}, {"distance_Å": 2.2, "r²SCAN": 0.178, "LDA": -1.081, "PBE0": 0.126, "ωB97M-V": 0.704, "Hartree–Fock": 2.566, "MP2": 0.056, "CCSD(T)": 0.662, "ZBL": 3.877, "Kr–C": 1.687, "Molière": 1.773}, {"distance_Å": 2.4, "r²SCAN": -0.655, "LDA": -1.641, "PBE0": -0.54, "ωB97M-V": 0.093, "Hartree–Fock": 1.235, "MP2": -0.633, "CCSD(T)": -0.175, "ZBL": 2.297, "Kr–C": 0.816, "Molière": 0.816}, {"distance_Å": 2.6, "r²SCAN": -1.098, "LDA": -1.931, "PBE0": -1.055, "ωB97M-V": -0.378, "Hartree–Fock": 0.132, "MP2": -0.87, "CCSD(T)": -0.645, "ZBL": 1.386, "Kr–C": 0.398, "Molière": 0.378}], "closest_approach": {"about": "The turning point of a head-on collision with that energy in the centre-of-mass frame, by interpolating each method's energies.", "values": [{"energy_eV": 1, "distance_Å": {"r²SCAN": 2.098, "LDA": 1.98, "PBE0": 2.086, "ωB97M-V": 2.15, "Hartree–Fock": 2.433, "MP2": 2.083, "CCSD(T)": 2.153, "ZBL": 2.732, "Kr–C": 2.344, "Molière": 2.347}, "formulas'_errors_in_%_of_r²SCAN's_distance": {"ZBL": 30.2, "Kr–C": 11.7, "Molière": 11.9}, "of_the_methods_but_Hartree–Fock": {"spread_in_%_of_r²SCAN's_distance": 8.2, "against_ZBL": "all stop the atoms closer together"}}, {"energy_eV": 3, "distance_Å": {"r²SCAN": 1.955, "LDA": 1.881, "PBE0": 1.946, "ωB97M-V": 1.98, "Hartree–Fock": 2.156, "MP2": 1.949, "CCSD(T)": 1.993, "ZBL": 2.297, "Kr–C": 2.043, "Molière": 2.066}, "formulas'_errors_in_%_of_r²SCAN's_distance": {"ZBL": 17.5, "Kr–C": 4.5, "Molière": 5.6}, "of_the_methods_but_Hartree–Fock": {"spread_in_%_of_r²SCAN's_distance": 5.7, "against_ZBL": "all stop the atoms closer together"}}, {"energy_eV": 10, "distance_Å": {"r²SCAN": 1.726, "LDA": 1.691, "PBE0": 1.726, "ωB97M-V": 1.743, "Hartree–Fock": 1.815, "MP2": 1.73, "CCSD(T)": 1.754, "ZBL": 1.86, "Kr–C": 1.72, "Molière": 1.762}, "formulas'_errors_in_%_of_r²SCAN's_distance": {"ZBL": 7.8, "Kr–C": -0.3, "Molière": 2.1}, "of_the_methods_but_Hartree–Fock": {"spread_in_%_of_r²SCAN's_distance": 3.6, "against_ZBL": "all stop the atoms closer together"}}, {"energy_eV": 30, "distance_Å": {"r²SCAN": 1.47, "LDA": 1.454, "PBE0": 1.469, "ωB97M-V": 1.479, "Hartree–Fock": 1.509, "MP2": 1.473, "CCSD(T)": 1.485, "ZBL": 1.507, "Kr–C": 1.435, "Molière": 1.492}, "formulas'_errors_in_%_of_r²SCAN's_distance": {"ZBL": 2.6, "Kr–C": -2.4, "Molière": 1.5}, "of_the_methods_but_Hartree–Fock": {"spread_in_%_of_r²SCAN's_distance": 2.1, "against_ZBL": "all stop the atoms closer together"}}, {"energy_eV": 100, "distance_Å": {"r²SCAN": 1.175, "LDA": 1.168, "PBE0": 1.175, "ωB97M-V": 1.178, "Hartree–Fock": 1.19, "MP2": 1.177, "CCSD(T)": 1.181, "ZBL": 1.17, "Kr–C": 1.136, "Molière": 1.205}, "formulas'_errors_in_%_of_r²SCAN's_distance": {"ZBL": -0.4, "Kr–C": -3.3, "Molière": 2.5}, "of_the_methods_but_Hartree–Fock": {"spread_in_%_of_r²SCAN's_distance": 1.1, "against_ZBL": "they disagree on the sign"}}, {"energy_eV": 300, "distance_Å": {"r²SCAN": 0.909, "LDA": 0.905, "PBE0": 0.909, "ωB97M-V": 0.91, "Hartree–Fock": 0.914, "MP2": 0.91, "CCSD(T)": 0.912, "ZBL": 0.903, "Kr–C": 0.883, "Molière": 0.954}, "formulas'_errors_in_%_of_r²SCAN's_distance": {"ZBL": -0.7, "Kr–C": -2.8, "Molière": 5.0}, "of_the_methods_but_Hartree–Fock": {"spread_in_%_of_r²SCAN's_distance": 0.7, "against_ZBL": "all stop the atoms farther apart"}}, {"energy_eV": 1000, "distance_Å": {"r²SCAN": 0.644, "LDA": 0.643, "PBE0": 0.644, "ωB97M-V": 0.644, "Hartree–Fock": 0.645, "MP2": 0.644, "CCSD(T)": 0.644, "ZBL": 0.65, "Kr–C": 0.639, "Molière": 0.696}, "formulas'_errors_in_%_of_r²SCAN's_distance": {"ZBL": 1.0, "Kr–C": -0.7, "Molière": 8.1}, "of_the_methods_but_Hartree–Fock": {"spread_in_%_of_r²SCAN's_distance": 0.3, "against_ZBL": "all stop the atoms closer together"}}, {"energy_eV": 3000, "distance_Å": {"r²SCAN": 0.462, "LDA": 0.4614, "PBE0": 0.4619, "ωB97M-V": 0.4621, "Hartree–Fock": 0.4627, "ZBL": 0.4594, "Kr–C": 0.4533, "Molière": 0.4851}, "formulas'_errors_in_%_of_r²SCAN's_distance": {"ZBL": -0.6, "Kr–C": -1.9, "Molière": 5.0}, "of_the_methods_but_Hartree–Fock": {"spread_in_%_of_r²SCAN's_distance": 0.2, "against_ZBL": "all stop the atoms farther apart"}}]}, "momentum_transfer_cross_section": {"about": "The classical scattering integral of 1 − cos θ over the impact area, at that energy in the centre-of-mass frame, by our own quadrature. A calculated curve counts only where it's positive, so the pair's attraction is left out. The nuclear stopping is the energy that the moving atom loses to one at rest, integrated over the impact area, and so is that area times half its loss in a head-on collision. It's for the elements' mean masses, and leaves out electronic stopping.", "values": [{"energy_eV": 100, "area_Å²": {"r²SCAN": 5.02, "LDA": 4.96, "PBE0": 5.02, "ωB97M-V": 5.05, "Hartree–Fock": 5.16, "MP2": 5.04, "CCSD(T)": 5.08, "ZBL": 5.01, "Kr–C": 4.68, "Molière": 5.19}, "formulas'_errors_in_%_of_r²SCAN's_area": {"ZBL": -0.3, "Kr–C": -6.8, "Molière": 3.4}, "nuclear_stopping": {"Y on Y": {"energy_in_the_laboratory_eV": 200, "eV_Å²": {"r²SCAN": 502.0, "ZBL": 501.0}}}}, {"energy_eV": 300, "area_Å²": {"r²SCAN": 3.12, "LDA": 3.1, "PBE0": 3.12, "ωB97M-V": 3.13, "Hartree–Fock": 3.17, "MP2": 3.13, "CCSD(T)": 3.14, "ZBL": 3.05, "Kr–C": 2.92, "Molière": 3.36}, "formulas'_errors_in_%_of_r²SCAN's_area": {"ZBL": -2.3, "Kr–C": -6.6, "Molière": 7.5}, "nuclear_stopping": {"Y on Y": {"energy_in_the_laboratory_eV": 600, "eV_Å²": {"r²SCAN": 937.0, "ZBL": 915.0}}}}, {"energy_eV": 1000, "area_Å²": {"r²SCAN": 1.64, "LDA": 1.63, "PBE0": 1.64, "ωB97M-V": 1.64, "Hartree–Fock": 1.65, "MP2": 1.64, "CCSD(T)": 1.65, "ZBL": 1.64, "Kr–C": 1.59, "Molière": 1.88}, "formulas'_errors_in_%_of_r²SCAN's_area": {"ZBL": 0.3, "Kr–C": -3.3, "Molière": 14.6}, "nuclear_stopping": {"Y on Y": {"energy_in_the_laboratory_eV": 2000, "eV_Å²": {"r²SCAN": 1640.0, "ZBL": 1640.0}}}}, {"energy_eV": 3000, "area_Å²": {"r²SCAN": 0.849, "LDA": 0.847, "PBE0": 0.849, "ωB97M-V": 0.85, "Hartree–Fock": 0.851, "ZBL": 0.856, "Kr–C": 0.831, "Molière": 0.975}, "formulas'_errors_in_%_of_r²SCAN's_area": {"ZBL": 0.8, "Kr–C": -2.1, "Molière": 14.8}, "nuclear_stopping": {"Y on Y": {"energy_in_the_laboratory_eV": 6000, "eV_Å²": {"r²SCAN": 2550.0, "ZBL": 2570.0}}}}]}, "electronic_states": {"about": "In r²SCAN. The screening is the energy as a share of the bare nuclei's repulsion. The spin is the excess of electrons with one spin over those with the other, or 2S. Where S² is well over S(S + 1), the determinant mixes several spin states, and its spin needn't be the true ground state's. Other methods' spins are given where their lowest configuration's differs. A dipole is positive if the second atom's end is. The next configuration's energy is over the lowest's, and is given only where one that was run lies within 1 eV. It has to differ in its numbers of σ, π, δ or φ electrons, or of doubly filled orbitals.", "values": [{"distance_Å": 0.3, "screening": 0.13, "electrons": "30 σ, 36 π, 12 δ", "spin": 0, "S²": 0.0, "highest_filled_level_eV": -4.38, "next_configuration_eV": 0.33, "starts_tried": 6}, {"distance_Å": 0.35, "screening": 0.101, "electrons": "30 σ, 36 π, 12 δ", "spin": 0, "S²": 0.0, "highest_filled_level_eV": -4.39, "starts_tried": 7}, {"distance_Å": 0.4, "screening": 0.0812, "electrons": "30 σ, 36 π, 12 δ", "spin": 0, "S²": 0.0, "highest_filled_level_eV": -4.64, "starts_tried": 7}, {"distance_Å": 0.45, "screening": 0.0667, "electrons": "30 σ, 36 π, 12 δ", "spin": 0, "S²": 0.0, "highest_filled_level_eV": -5.47, "next_configuration_eV": 1.0, "starts_tried": 8}, {"distance_Å": 0.5, "screening": 0.053, "electrons": "31 σ, 35 π, 12 δ", "spin": 2, "S²": 2.01, "highest_filled_level_eV": -4.53, "next_configuration_eV": 0.52, "starts_tried": 11}, {"distance_Å": 0.6, "screening": 0.0347, "electrons": "32 σ, 34 π, 12 δ", "spin": 2, "S²": 2.0, "highest_filled_level_eV": -4.51, "next_configuration_eV": 0.63, "starts_tried": 15}, {"distance_Å": 0.7, "screening": 0.0241, "electrons": "32 σ, 34 π, 12 δ", "spin": 2, "S²": 2.0, "highest_filled_level_eV": -4.36, "next_configuration_eV": 0.54, "starts_tried": 15}, {"distance_Å": 0.8, "screening": 0.0175, "electrons": "31 σ, 35 π, 12 δ", "spin": 2, "S²": 2.01, "highest_filled_level_eV": -3.89, "next_configuration_eV": 0.01, "starts_tried": 17}, {"distance_Å": 0.9, "screening": 0.0128, "electrons": "32 σ, 34 π, 12 δ", "spin": 2, "S²": 2.01, "highest_filled_level_eV": -4.16, "next_configuration_eV": 0.13, "starts_tried": 19}, {"distance_Å": 1.0, "screening": 0.00933, "electrons": "32 σ, 34 π, 12 δ", "spin": 2, "S²": 2.01, "highest_filled_level_eV": -4.62, "next_configuration_eV": 0.52, "starts_tried": 22}, {"distance_Å": 1.1, "screening": 0.00683, "electrons": "34 σ, 32 π, 12 δ", "spin": 0, "S²": 0.0, "highest_filled_level_eV": -4.4, "spin_in_other_methods": {"Hartree–Fock": 4}, "next_configuration_eV": 0.34, "starts_tried": 23}, {"distance_Å": 1.2, "screening": 0.00495, "electrons": "34 σ, 34 π, 10 δ", "spin": 4, "S²": 6.01, "highest_filled_level_eV": -4.28, "next_configuration_eV": 0.12, "starts_tried": 22}, {"distance_Å": 1.3, "screening": 0.00356, "electrons": "34 σ, 34 π, 10 δ", "spin": 4, "S²": 6.01, "highest_filled_level_eV": -3.98, "next_configuration_eV": 0.82, "starts_tried": 24}, {"distance_Å": 1.4, "screening": 0.00255, "electrons": "34 σ, 34 π, 10 δ", "spin": 4, "S²": 6.01, "highest_filled_level_eV": -3.52, "next_configuration_eV": 0.79, "starts_tried": 23}, {"distance_Å": 1.5, "screening": 0.00181, "electrons": "34 σ, 34 π, 10 δ", "spin": 4, "S²": 6.01, "highest_filled_level_eV": -3.0, "next_configuration_eV": 0.74, "starts_tried": 24}, {"distance_Å": 1.6, "screening": 0.00127, "electrons": "34 σ, 34 π, 10 δ", "spin": 4, "S²": 6.01, "highest_filled_level_eV": -2.66, "next_configuration_eV": 0.49, "starts_tried": 23}, {"distance_Å": 1.8, "screening": 0.000581, "electrons": "34 σ, 34 π, 10 δ", "spin": 4, "S²": 6.02, "highest_filled_level_eV": -2.34, "spin_in_other_methods": {"LDA": 0, "PBE0": 0, "ωB97M-V": 0, "MP2": 0, "CCSD(T)": 0}, "next_configuration_eV": 0.11, "starts_tried": 22}, {"distance_Å": 2.0, "screening": 0.000205, "electrons": "34 σ, 36 π, 8 δ", "spin": 0, "S²": 0.0, "highest_filled_level_eV": -2.49, "spin_in_other_methods": {"Hartree–Fock": 4}, "next_configuration_eV": 0.13, "starts_tried": 25}, {"distance_Å": 2.2, "screening": 1.79e-05, "electrons": "34 σ, 36 π, 8 δ", "spin": 0, "S²": 0.0, "highest_filled_level_eV": -2.72, "spin_in_other_methods": {"Hartree–Fock": 4}, "next_configuration_eV": 0.05, "starts_tried": 20}, {"distance_Å": 2.4, "screening": -7.18e-05, "electrons": "35 σ, 34 π, 9 δ", "spin": 4, "S²": 6.06, "highest_filled_level_eV": -2.72, "spin_in_other_methods": {"LDA": 0, "PBE0": 0, "ωB97M-V": 0, "MP2": 0, "CCSD(T)": 0}, "next_configuration_eV": 0.01, "starts_tried": 22}, {"distance_Å": 2.6, "screening": -0.00013, "electrons": "36 σ, 34 π, 8 δ", "spin": 4, "S²": 6.02, "highest_filled_level_eV": -3.22, "spin_in_other_methods": {"Hartree–Fock": 2}, "next_configuration_eV": 0.13, "starts_tried": 23}]}, "convergence_with_the_basis": [{"distance_Å": 0.45, "r²SCAN_eV": {"double_zeta": 3264.0, "triple_zeta": 3247.5, "quadruple_zeta": 3243.7}, "triple_over_quadruple_in_%": 0.1}, {"distance_Å": 0.9, "r²SCAN_eV": {"double_zeta": 311.9, "triple_zeta": 311.3, "quadruple_zeta": 310.2}, "triple_over_quadruple_in_%": 0.4}, {"distance_Å": 1.5, "r²SCAN_eV": {"double_zeta": 26.46, "triple_zeta": 26.45, "quadruple_zeta": 26.24}, "triple_over_quadruple_in_%": 0.8}, {"distance_Å": 2.0, "r²SCAN_eV": {"double_zeta": 2.232, "triple_zeta": 2.248, "quadruple_zeta": 2.235}, "triple_over_quadruple_in_%": 0.6}], "against_VASP": {"about": "How close VASP's PAW files can come. These are other runs than those above: r²SCAN without spin and with Fermi smearing of 0.3 eV, for the pair and its atoms, so that both codes treat spin and occupations alike. The values are free energies. VASP had its PBE-made files, a cubic box of 11 Å and the stated cutoff. Its error is against PySCF with all electrons, and includes those of its frozen cores, its overlapping spheres, its cutoff and its box, and that of PySCF's basis. The box's reached 3.5% in tests with Cs, at 3 eV. VASP's error is given as a percentage only where the all-electron repulsion is over 3 eV. A null is a run that didn't converge or finish, as VASP's may not where its spheres overlap far.", "values": [{"distance_Å": 1.0, "all_electrons_eV": 204.5, "VASP_eV": {"Y_sv at 400 eV": 142.0, "Y_sv_GW at 900 eV": 206.6}, "error_in_%": {"Y_sv at 400 eV": -30.6, "Y_sv_GW at 900 eV": 1.0}}, {"distance_Å": 1.1, "all_electrons_eV": 135.8, "VASP_eV": {"Y_sv at 400 eV": 71.99, "Y_sv_GW at 900 eV": 138.4}, "error_in_%": {"Y_sv at 400 eV": -47.0, "Y_sv_GW at 900 eV": 1.9}}, {"distance_Å": 1.2, "all_electrons_eV": 90.38, "VASP_eV": {"Y_sv at 400 eV": 35.17, "Y_sv_GW at 900 eV": 91.8}, "error_in_%": {"Y_sv at 400 eV": -61.1, "Y_sv_GW at 900 eV": 1.6}}, {"distance_Å": 1.3, "all_electrons_eV": 60.48, "VASP_eV": {"Y_sv at 400 eV": 29.0, "Y_sv_GW at 900 eV": 60.9}, "error_in_%": {"Y_sv at 400 eV": -52.0, "Y_sv_GW at 900 eV": 0.7}}, {"distance_Å": 1.4, "all_electrons_eV": 40.51, "VASP_eV": {"Y_sv at 400 eV": 40.13, "Y_sv_GW at 900 eV": 40.44}, "error_in_%": {"Y_sv at 400 eV": -0.9, "Y_sv_GW at 900 eV": -0.2}}, {"distance_Å": 1.5, "all_electrons_eV": 26.96, "VASP_eV": {"Y_sv at 400 eV": 33.34, "Y_sv_GW at 900 eV": 26.74}, "error_in_%": {"Y_sv at 400 eV": 23.7, "Y_sv_GW at 900 eV": -0.8}}, {"distance_Å": 1.6, "all_electrons_eV": 17.68, "VASP_eV": {"Y_sv at 400 eV": 21.92, "Y_sv_GW at 900 eV": 17.45}, "error_in_%": {"Y_sv at 400 eV": 23.9, "Y_sv_GW at 900 eV": -1.3}}, {"distance_Å": 1.8, "all_electrons_eV": 6.93, "VASP_eV": {"Y_sv at 400 eV": 7.776, "Y_sv_GW at 900 eV": 6.774}, "error_in_%": {"Y_sv at 400 eV": 12.2, "Y_sv_GW at 900 eV": -2.3}}, {"distance_Å": 2.0, "all_electrons_eV": 2.005, "VASP_eV": {"Y_sv at 400 eV": 2.053, "Y_sv_GW at 900 eV": 1.918}}, {"distance_Å": 2.2, "all_electrons_eV": -0.067, "VASP_eV": {"Y_sv at 400 eV": -0.074, "Y_sv_GW at 900 eV": -0.122}}]}, "run_times": ["a free atom's levels in PySCF, in r²SCAN and then Hartree–Fock, to choose its frozen core (1 atoms): 4 s on 16 vCPUs (AMD EPYC).", "all-electron runs of a free atom in PySCF: a search of its configurations in r²SCAN, and then LDA, PBE0, ωB97M-V, Hartree–Fock, MP2 and CCSD(T) (1 atoms): 101 s on 16 vCPUs (AMD EPYC).", "all-electron runs of the pair at each distance in PySCF: a search of its configurations in r²SCAN, and then LDA, PBE0, ωB97M-V, Hartree–Fock, MP2 and CCSD(T) (2 atoms): 7,566 s on 32 vCPUs (Intel Xeon).", "a search of the pair's configurations, in all-electron Hartree–Fock in PySCF (2 atoms): 6,788 s on 16 vCPUs (AMD EPYC).", "all-electron runs of a free atom in PySCF, from each high-spin filling of its s and d orbitals: r²SCAN, LDA, PBE0, ωB97M-V, Hartree–Fock, MP2 and CCSD(T) (1 atoms): 120 s on 16 vCPUs (AMD EPYC).", "all-electron r²SCAN single points without spin in PySCF, of the pair and its atoms (2 atoms): 173 s on 16 vCPUs (AMD EPYC)."]}